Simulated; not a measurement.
{"reaction": "[SnCl(H₂O)₅]³⁺ + 2 e⁻ ⇌ [SnCl(H₂O)₃]⁺ + 2 H₂O", "what": "Reduction of Sn(IV) with 1 × chloride, at a net charge of +3, to Sn(II), with no proton", "ligand": {"name": "chloride", "as_a_neutral_molecule": "HCl", "SMILES_without_its_movable_protons,_and_with_its_donors_numbered": "[Cl-:1]"}, "about": "An equilibrium in water at 25 °C and infinite dilution, of the sort that decides what wet etches, cleans and polishes dissolve and keep in solution. A complex here has one central atom, and is given in its lowest form found, with whatever number of bound waters that has. Ions and ligands are crossed to fill series, so many of these species would really precipitate, polymerise or react further, or form too slowly to be seen, and none of that is considered.", "series": ["Reduction of M(IV) with 1 × chloride, at a net charge of +3, to M(II), with no proton", "Reduction of Sn(IV) with 1 × L, at a net charge of +3, to Sn(II), with no proton", "Reduction of Sn(IV) with n × chloride, at a net charge of +3, to Sn(II), with no proton", "Reduction of Sn(IV) with 1 × chloride, at a net charge of q, to Sn(II), with no proton"], "method": {"solvent": "There are two models of the water, both inside a continuum. The fuller one gives each solute 12 explicit outer waters, beyond any that are bound to its centre. The other has no outer waters. The continuum has no hydrogen bonds, and hydrates small or highly charged ions too weakly, so without outer waters a reaction that neutralises charge is often too favourable by many powers of ten.", "structures": "The learned potential OrbMol-v2, with a cheap continuum and corrections from DFT, searched the number of bound waters, the donors, the protons' places, the shape and the conformation. The lowest forms were then relaxed in B3LYP-D4 by PySCF, in C-PCM water with SMD's radii, with def2-SVP on H to F, def2-TZVP on heavier atoms (less the main groups' f functions), and diffuse functions on N, chalcogens and halogens. They were ranked by their free energy in ωB97M-V, the main method, less 8 kJ/mol for each bound water, which is our estimate of its gain from outer waters. The lowest was given outer waters, as were any close second and any likely form with one or two more bound waters, which may last only among outer ones. The lowest of those was then taken, by that method and the potential's vibrations, or by DFT's own where those were in doubt. It's used in every method. The model with no outer waters uses the form from which that cluster was begun, which needn't be its own lowest. Except under its clusters, a species is described below as it is with no outer waters.", "outer_waters": "The learned potential searched about 250 arrangements of the outer waters on that form, and B3LYP-D4 relaxed the whole of the likeliest cluster in which the solute keeps its protons and ligands. Its vibrations are from one-sided differences of DFT's forces, less the potential's estimate of their anharmonic error. A solute X has the chemical potential of X(H₂O)₁₂, less that of (H₂O)₁₂ at a twelfth of the liquid's concentration. One minimum so stands for the liquid's many arrangements. Bound waters may come off as it relaxes, which leaves more than 12 outer ones, and those further ones are subtracted at water's own chemical potential. The solute's conformation isn't searched again among the waters, so it may keep an inner hydrogen bond that they would really open. A free ligand, or an ion with only water's ligands, usually has the mean of two or three independent searches. Any CCSD(T) value with outer waters is ωB97M-V's, plus what CCSD(T) changes in the reaction without them, in which each proton is for this counted as H₃O⁺ less H₂O. There is none if a species has another form among the waters.", "free_energies": "All methods share the terms for nuclear motion: a rigid rotor with B3LYP-D4's unscaled harmonic vibrations, from differences of its forces, with Grimme's free-rotor entropy for modes under about 100 cm⁻¹. Small imaginary wavenumbers, which waters' nearly free turns often give, count as real. The terms include the spin's multiplicity and the symmetry number, which for a complex and its clusters is that of its donors on the nearest ideal polyhedron, halved if it's chiral and its ligand isn't. A linear complex has the whole molecule's, if that is larger. Other forms, conformers and orbital degeneracy aren't counted. Solutes are at 1 mol/L, and water is the pure liquid.", "energies": "Final energies are single points by PySCF, in the def2-TZVPD basis with density fitting, in SMD's continuum of water at 25 °C, with SMD18's radii for Br and I and at least 2 Å for each metal. Elements past Kr have def2's scalar-relativistic core potentials, and there is no other relativity, no spin–orbit coupling and no counterpoise correction. The second continuum is C-PCM, with 1.2 times the van der Waals radii (1.32 Å for H, and at least 2.4 Å for metals) and no surface tensions. The values in a vacuum are on the same structures. There most ions with two or more negative charges don't bind their last electrons, which only the basis holds in. CCSD(T) is a composite estimate of its basis limit in a vacuum, with ωB97M-V's solvation energy added: Hartree–Fock in quadruple zeta, MP2's correlation extrapolated from triple and quadruple zeta (both by PySCF), and Psi4's DLPNO-CCSD(T) less its local MP2 in triple zeta, with its normal cut-offs, but for a tight one on pairs and looser ones on triples. The bases are jun-cc-pV(n+d)Z for H, B to F and Al to Cl, cc-pwCVnZ for the d block, and aug-cc-pwCVnZ less its highest diffuse shell for the heavier p block, with core potentials from Cu on. The d block's outer cores and the heavier p block's d shells are correlated, and other cores are frozen. On 14 small reactions of ours, the local approximation was 0.014 eV (0.6% of their mean size) from canonical CCSD(T) on average, and at most 0.04 eV (3%), and bound every complex a little too weakly.", "water": "With outer waters, a water molecule's chemical potential is the step from (H₂O)₁₂ to (H₂O)₁₃, by the means of about 16 searches of each. Without them, it's that of one molecule in the continuum, at 55.34 mol/L.", "protons": "With outer waters, the proton's chemical potential is calculated, as the step from (H₂O)₁₂ to H⁺(H₂O)₁₂. Without them it isn't calculated: its hydration free energy is −1112.5 kJ/mol, which Tissandier and colleagues derived from measurements (as given by Kelly, Cramer and Truhlar, J. Phys. Chem. B 111, 408).", "electrons": "The electron is at the standard hydrogen electrode, with H₂ gas at 1 bar calculated in the same method.", "properties": "Charges, spins and Wiberg's bond orders are of ωB97M-V's orbitals in SMD, in intrinsic atomic orbitals that are built on the free atoms' Hartree–Fock orbitals. The frontier levels are that calculation's too, where the lowest empty one is often a diffuse state, and the dipole is about the centre of mass.", "tests": "Of 464 species that were searched again with twice the starts, 13 came out over 14 kJ/mol lower with outer waters, which is 2.5 powers of ten in a constant, and 13 as much higher. The largest fall was 25 kJ/mol. Of 925 searches of outer waters on ions that had several, 1 ended over 25 kJ/mol above their middle one, or the lower of two. Such a stray is left out, but wouldn't be noticed in a complex with a ligand, which nearly always has only one. In 189 reactions with no outer waters, ωB97M-V/def2-QZVPPD was 2.9 kJ/mol from the main method on average (4.2% of their free energies' mean size). In 189 reactions with no outer waters, ωB97M-V by Psi4 was 0.9 kJ/mol from the main method on average (1.3% of their free energies' mean size).", "runs": "The runs below include those on rival forms, whose warnings needn't apply to the forms that are used."}, "results": [{"model": "with 12 outer waters", "equation": "[SnCl(H₂O)₅]³⁺ + 2 e⁻ ⇌ [SnCl(H₂O)₃]⁺ + 2 H₂O", "known_error": "Against 76 potentials that were measured, or follow from measured constants, ωB97M-V's values with 12 outer waters were 0.20 V off on average (34% of their mean size), with a mean error of +0.12. The other methods' average misses were: PBE0-D3(BJ) 0.19, r²SCAN-D4 0.31, CCSD(T) 0.08 (on 12). Between like-charged cases that differ only in the ion or the ligand, the 104 changes were off by 35% of their measured mean size, and 96% of the 83 of 0.2 V or more had the right sign. Within one oxidation state, the 46 changes were off by 14% of their measured mean size, and 100% of the 35 of 0.2 V or more had the right sign. The check of ωB97M-V, whose marks were 0.3 V, 50% and 85%, was passed. For the 4 with this ion, the mean error was −0.08. For the 6 with this ligand, the mean error was +0.02, with a standard deviation of 0.19. Too few have this case's charges to give an error for those.", "scatter": "Independent searches of one solute's outer waters scatter by about 6 kJ/mol, which here is a standard deviation of about 0.04 in the value.", "standard potential against the hydrogen electrode, in V": {"ωB97M-V": 0.27, "PBE0-D3(BJ)": 0.41, "r²SCAN-D4": 0.24, "CCSD(T)": 0.25}, "agreement": "The 4 methods agree in sign, and span 0.17, or 63% of ωB97M-V's value. They share the structures and the model of the water, whose errors aren't in that spread."}, {"model": "with no outer waters", "equation": "[SnCl(H₂O)₅]³⁺ + 2 e⁻ ⇌ [SnCl(H₂O)₃]⁺ + 2 H₂O", "known_error": "Against 76 potentials that were measured, or follow from measured constants, ωB97M-V's values with no outer waters were 0.47 V off on average (83% of their mean size), with a mean error of +0.43. The other methods' average misses were: PBE0-D3(BJ) 0.36, r²SCAN-D4 0.27, LC-ωPBE-D3(BJ) 0.44, CCSD(T) 0.29 (on 12). Between like-charged cases that differ only in the ion or the ligand, the 104 changes were off by 29% of their measured mean size, and 99% of the 83 of 0.2 V or more had the right sign. Within one oxidation state, the 46 changes were off by 18% of their measured mean size, and 100% of the 35 of 0.2 V or more had the right sign. The check of ωB97M-V, whose marks were 0.3 V, 50% and 85%, was missed. For the 4 with this ion, the mean error was +0.70. For the 6 with this ligand, the mean error was +0.51, with a standard deviation of 0.38. Too few have this case's charges to give an error for those.", "standard potential against the hydrogen electrode, in V": {"ωB97M-V": 1.23, "PBE0-D3(BJ)": 1.16, "r²SCAN-D4": 1.06, "LC-ωPBE-D3(BJ)": 0.96, "CCSD(T)": 1.11}, "agreement": "The 5 methods agree in sign, and span 0.27, or 22% of ωB97M-V's value. They share the structures and the model of the water, whose errors aren't in that spread.", "in_another_continuum": {"ωB97M-V in C-PCM": 1.69}}], "free_energy's_parts_kJ_per_mol, with H₂ as the reductant": {"ωB97M-V energy in a vacuum": 454.8, "ωB97M-V SMD solvation": 1654.7, "the protons' cited hydration": -2225.1, "B3LYP-D4 nuclear motion, with spin and symmetry": -122.3, "total with no outer waters": -237.8, "ωB97M-V change to the model with outer waters": 185.1, "total with 12 outer waters": -52.6}, "species": [{"species": "[SnCl(H₂O)₅]³⁺", "spin": "singlet", "coordination_number": 6, "shape": "octahedral", "opposite_each_other": ["Cl and H₂O", "H₂O and H₂O", "H₂O and H₂O"], "bonds_to_the_centre": [{"donor": "Cl", "B3LYP-D4_lengths_Å": [2.323], "ωB97M-V_bond_orders": [0.87]}, {"donor": "H₂O", "B3LYP-D4_lengths_Å": [2.123, 2.125, 2.127, 2.128, 2.13], "ωB97M-V_bond_orders": [0.41, 0.41, 0.4, 0.41, 0.41]}], "ωB97M-V_charges_e": {"Sn": 1.95, "Cl": -0.34, "H₂O, on average": 0.28}, "most_positive_proton": {"on": "O", "ωB97M-V_charge_e": 0.474, "B3LYP-D4_bond_length_Å": 0.979}, "ωB97M-V_levels_eV": {"highest filled": -12.263, "lowest empty": -1.224}, "ωB97M-V_dipole_D": 17.06, "ωB97M-V_SMD_solvation_energy_kJ_per_mol": -2066.4, "CCSD_T1_diagnostic": 0.0118, "B3LYP-D4_zero_point_energy_kJ_per_mol": 336.5, "symmetry_number": 4, "searched": {"relaxations by the learned potential": 264, "constitutions ranked by DFT": 7, "forms that DFT began to relax": 6}, "other_forms": [{"form": "[SnCl(H₂O)₆]³⁺", "spin": "singlet", "shape": "pentagonal bipyramidal", "donors": {"Cl": 1, "H₂O": 6}, "free_energy_above_it_with_no_outer_waters_kJ_per_mol": {"ωB97M-V": 12.2, "PBE0-D3(BJ)": 16.9, "r²SCAN-D4": 8.5, "LC-ωPBE-D3(BJ)": 20.3}}], "B3LYP-D4_harmonic_wavenumbers_cm⁻¹": "40i 75 95 106 117 127 144 150 166 174 184 190 213 242 350 388 402 416 419 428 488 506 525 567 603 809 824 828 860 892 1597 1599 1604 1620 1632 3646 3650 3651 3652 3661 3718 3720 3722 3724 3727", "B3LYP-D4_atoms_Å": "Sn 0.000 0.000 0.000; Cl 2.236 -0.500 0.382; O 0.356 1.858 -0.962; O -0.240 1.108 1.797; O -0.728 -1.709 1.042; O -0.120 -1.059 -1.842; O -2.038 0.498 -0.353; H -0.379 2.244 -1.482; H 1.179 1.988 -1.475; H -0.544 2.035 1.729; H -0.724 0.689 2.537; H -0.347 -2.585 0.831; H -1.699 -1.820 1.098; H 0.094 -0.561 -2.658; H -0.938 -1.569 -2.017; H -2.606 0.704 0.417; H -2.552 -0.068 -0.962", "forms_compared_with_outer_waters": {"about": "Each is from its own search, and as DFT left it. Their free energies are by ωB97M-V and the learned potential's vibrations, and are unsure by about 10 kJ/mol. ", "forms": [{"form": "[SnCl(H₂O)₅]³⁺", "spin": "singlet", "shape": "octahedral", "donors": {"Cl": 1, "H₂O": 5}, "free_energy_kJ_per_mol": 0}, {"form": "[SnCl(H₂O)₆]³⁺", "spin": "singlet", "shape": "pentagonal bipyramidal", "donors": {"Cl": 1, "H₂O": 6}, "free_energy_kJ_per_mol": 12}]}, "its_clusters_with_outer_waters": [{"hydrogen_bonds_given_to_the_outer_waters": 9, "hydrogen_bonds_taken_from_them": 1, "ωB97M-V_charge_on_them_e": 1.08, "B3LYP-D4_bonds_to_the_centre_Å": {"Cl": [2.373], "H₂O": [2.074, 2.107, 2.107, 2.111, 2.129]}, "ωB97M-V_chemical_potential_less_that_with_no_outer_waters_kJ_per_mol": -149.6}], "the_first_cluster's_B3LYP-D4_atoms_Å": "Sn 0.000 0.000 0.000; Cl 1.794 -1.534 -0.244; O 0.863 1.359 -1.360; O 0.844 1.001 1.651; O -1.050 -1.280 1.249; O -1.099 -0.856 -1.610; O -1.572 1.404 0.110; H 0.700 2.406 -1.234; H 1.807 1.226 -1.559; H 0.804 2.023 1.603; H 0.395 0.782 2.531; H -0.557 -1.818 1.971; H -1.936 -0.955 1.638; H -0.641 -0.851 -2.527; H -2.017 -0.461 -1.715; H -1.791 1.806 1.020; H -2.414 1.142 -0.363; O -0.002 -2.652 3.136; H -0.632 -2.338 3.826; H 0.870 -2.332 3.415; O 0.544 3.799 -1.027; H -0.307 4.111 -1.372; H 0.482 3.861 -0.036; O -4.565 -1.672 0.075; H -3.935 -2.371 -0.241; H -5.457 -2.044 0.000; O -3.336 -0.611 2.233; H -3.459 0.352 2.214; H -3.932 -0.982 1.532; O -1.979 -1.386 4.531; H -2.664 -1.228 3.845; H -2.447 -1.504 5.372; O 0.498 3.562 1.633; H 1.062 4.113 2.236; H -0.405 3.534 2.013; O -1.953 2.489 2.424; H -2.843 2.706 2.742; H -1.538 1.898 3.099; O 0.114 -0.867 -3.872; H -0.355 -1.350 -4.572; H 0.235 0.031 -4.222; O -0.445 0.784 3.930; H -0.951 -0.007 4.245; H 0.036 1.127 4.698; O -3.454 0.307 -1.369; H -3.983 0.730 -2.062; H -4.031 -0.355 -0.907; O 2.145 5.045 3.180; H 1.777 5.899 3.459; H 2.412 4.612 4.006; O -2.605 -3.300 -0.887; H -1.950 -2.610 -1.105; H -2.176 -3.843 -0.208"}, {"species": "[SnCl(H₂O)₃]⁺", "spin": "singlet", "coordination_number": 4, "shape": "seesaw", "opposite_each_other": ["H₂O and H₂O"], "bonds_to_the_centre": [{"donor": "Cl", "B3LYP-D4_lengths_Å": [2.499], "ωB97M-V_bond_orders": [0.73]}, {"donor": "H₂O", "B3LYP-D4_lengths_Å": [2.349, 2.495, 2.497], "ωB97M-V_bond_orders": [0.32, 0.24, 0.24]}], "ωB97M-V_charges_e": {"Sn": 1.1, "Cl": -0.55, "H₂O, on average": 0.15}, "most_positive_proton": {"on": "O", "ωB97M-V_charge_e": 0.438, "B3LYP-D4_bond_length_Å": 0.974}, "ωB97M-V_levels_eV": {"highest filled": -9.867, "lowest empty": 0.505}, "ωB97M-V_dipole_D": 10.74, "ωB97M-V_SMD_solvation_energy_kJ_per_mol": -350.1, "CCSD_T1_diagnostic": 0.0123, "B3LYP-D4_zero_point_energy_kJ_per_mol": 191.4, "symmetry_number": 1, "searched": {"relaxations by the learned potential": 264, "constitutions ranked by DFT": 10, "forms that DFT began to relax": 7}, "other_forms": [{"form": "[SnCl(H₂O)₄]⁺", "spin": "singlet", "shape": "square pyramidal", "donors": {"Cl": 1, "H₂O": 4}, "free_energy_above_it_with_no_outer_waters_kJ_per_mol": {"ωB97M-V": 12.1, "PBE0-D3(BJ)": 12.6, "r²SCAN-D4": 10.4, "LC-ωPBE-D3(BJ)": 15.8}}, {"form": "[SnCl(H₂O)₂]⁺", "spin": "singlet", "shape": "trigonal pyramidal", "donors": {"Cl": 1, "H₂O": 2}, "free_energy_above_it_with_no_outer_waters_kJ_per_mol": {"ωB97M-V": 5.5, "PBE0-D3(BJ)": 4.6, "r²SCAN-D4": 7.7, "LC-ωPBE-D3(BJ)": 2.5}}], "B3LYP-D4_harmonic_wavenumbers_cm⁻¹": "17i 77 85 98 113 114 119 145 183 218 247 289 388 407 474 515 533 632 1576 1578 1582 3717 3733 3735 3797 3811 3813", "B3LYP-D4_atoms_Å": "Sn 0.000 0.000 0.000; Cl -1.647 1.852 0.318; O 0.480 -0.047 2.299; O -1.806 -1.461 0.910; O 1.702 1.807 0.263; H -0.256 -0.331 2.870; H 0.807 0.790 2.674; H -2.244 -1.163 1.726; H -1.494 -2.362 1.102; H 1.530 2.468 0.956; H 2.593 1.465 0.454", "forms_compared_with_outer_waters": {"about": "Each is from its own search, and as DFT left it. Their free energies are by ωB97M-V and the learned potential's vibrations, and are unsure by about 10 kJ/mol. ", "forms": [{"form": "[SnCl(H₂O)₃]⁺", "spin": "singlet", "shape": "seesaw", "donors": {"Cl": 1, "H₂O": 3}, "free_energy_kJ_per_mol": 0}, {"form": "[SnCl(H₂O)₄]⁺", "spin": "singlet", "shape": "square pyramidal", "donors": {"Cl": 1, "H₂O": 4}, "free_energy_kJ_per_mol": 20}]}, "its_clusters_with_outer_waters": [{"hydrogen_bonds_given_to_the_outer_waters": 6, "hydrogen_bonds_taken_from_them": 1, "ωB97M-V_charge_on_them_e": 0.38, "B3LYP-D4_bonds_to_the_centre_Å": {"Cl": [2.52], "H₂O": [2.3, 2.488, 2.516]}, "ωB97M-V_chemical_potential_less_that_with_no_outer_waters_kJ_per_mol": 3.4}], "the_first_cluster's_B3LYP-D4_atoms_Å": "Sn 0.000 0.000 0.000; Cl -2.049 1.034 -1.039; O 0.260 1.803 1.404; O -1.570 -0.690 1.803; O 1.178 1.711 -1.420; H -0.218 1.759 2.280; H 0.126 2.692 0.969; H -1.609 0.015 2.486; H -1.212 -1.477 2.293; H 0.866 2.598 -1.131; H 2.148 1.709 -1.231; O 2.397 5.431 0.625; H 2.590 6.400 0.604; H 2.788 5.084 1.466; O 3.845 1.923 -0.772; H 4.552 1.387 -1.163; H 4.025 2.862 -1.035; O 5.341 7.037 -1.099; H 4.961 6.148 -1.292; H 5.497 7.440 -1.967; O -0.928 1.245 3.699; H -0.286 0.652 4.167; H -1.298 1.847 4.361; O 4.005 4.581 -1.375; H 3.501 4.657 -2.201; H 3.373 4.870 -0.661; O 3.248 8.031 0.400; H 2.690 8.618 -0.134; H 4.007 7.789 -0.186; O 0.834 -0.623 4.590; H 1.609 -0.647 3.964; H 1.207 -0.669 5.483; O 2.804 -0.784 2.752; H 2.422 -1.283 2.012; H 2.953 0.127 2.392; O 3.532 4.279 2.825; H 3.376 3.341 2.547; H 3.031 4.385 3.648; O 3.016 1.778 1.841; H 2.044 1.845 1.707; H 3.389 1.800 0.927; O -0.573 -2.670 3.383; H -0.036 -2.038 3.919; H 0.074 -3.263 2.970; O 0.251 3.985 -0.087; H 0.970 4.620 0.172; H -0.532 4.515 -0.298"}], "run_times": ["a search by a learned potential (OrbMol-v2, with a cheap continuum), with single points by B3LYP-D4 in C-PCM water in PySCF, 3 runs (3 to 20 atoms): 18 to 142 s each on 8 vCPUs (AMD EPYC).", "relaxation of the likeliest forms by B3LYP-D4 in C-PCM water, in PySCF, 3 runs (17 to 20 atoms): 113 to 691 s each on 8 vCPUs (AMD EPYC, Intel Xeon).", "a search by a learned potential (OrbMol-v2, with a cheap continuum), with single points and forces by B3LYP-D4 in C-PCM water in PySCF, 2 runs (17 to 20 atoms): 124 to 129 s each on 8 vCPUs (AMD EPYC, Intel Xeon).", "relaxation of the likeliest forms by B3LYP-D4 in C-PCM water, in PySCF (3 atoms): 17 s on 4 vCPUs (AMD EPYC).", "vibrations by B3LYP-D4 in C-PCM water, in PySCF, 4 runs (2 to 11 atoms): 5 to 202 s each on 4 vCPUs (AMD EPYC).", "def2-TZVPD single points in PySCF, in four functionals in SMD water, and in ωB97M-V also in C-PCM and a vacuum, 10 runs (2 to 20 atoms): 5 to 465 s each on 4 vCPUs (AMD EPYC, Intel Xeon).", "vibrations by B3LYP-D4 in C-PCM water, in PySCF, 3 runs (14 to 20 atoms): 162 to 381 s each on 16 vCPUs (AMD EPYC, Intel Xeon).", "a search of outer waters by a learned potential (OrbMol-v2, with a cheap continuum), 4 runs (47 to 56 atoms): 789 to 1,225 s each on 32 vCPUs (AMD EPYC, Intel Xeon).", "relaxation with outer waters by B3LYP-D4 in C-PCM water, in PySCF, 4 runs (47 to 56 atoms): 493 to 2,513 s each on 16 vCPUs (AMD EPYC, Intel Xeon).", "def2-TZVPD single points in PySCF, in three functionals in SMD water, 3 runs (47 to 53 atoms): 737 to 1,192 s each on 16 vCPUs (AMD EPYC, Intel Xeon).", "def2-TZVPD single points in PySCF, in three functionals in SMD water (56 atoms): 566 s on 32 vCPUs (AMD EPYC).", "vibrations with outer waters by B3LYP-D4 in C-PCM water, in PySCF, 4 runs (47 to 53 atoms): 1,258 to 1,969 s each on 32 vCPUs (AMD EPYC, Intel Xeon).", "relaxation by B3LYP-D4 in C-PCM water, in PySCF (2 atoms): 17 s on 4 vCPUs (AMD EPYC)."]}